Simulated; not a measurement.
{"formula": "MgSnO3", "space_group": "R-3", "property": "point defect", "of": {"defect": "Gd on Mg's site"}, "method": {"name": "HSE06 supercell at one k-point, with the atoms held where r²SCAN left them after a search in PBEsol, and corrected for its size, with the 4f electrons of Gd held in the core, as many as Gd³⁺ has", "program": "VASP 6.6.1, with our DFT code for the band gap and the permittivities, and pydefect 0.10.1 for the correction", "known_error": "This sort of defect wasn't checked systematically, but donors' levels deeper than 0.1 eV were 0.3 eV from measured ones on average, and anion vacancies' 0.5 eV; any level at which the 4f shell of Gd gains or loses an electron is missing, and so is any charge that needs one."}, "notes": ["Charges from +1 to −1 were calculated, in a supercell of 80 atoms whose images lie 10.5 Å apart. There, at one mean-value k-point, away from Γ, VASP relaxed ten defect structures with PBEsol, and then, with r²SCAN, the best at each charge that the defect held. A relaxation stops, often at its first step in the second functional, once it is predicted to gain under 4 meV more in the first or 8 meV in the second, and that gain is counted. One that runs out of steps may have up to 50 meV left. The size correction (after Kumagai and Oba) uses a static permittivity of 9.7 to 10.4 by axis.", "Only the nearest neighbours are listed, so longer bonds may be left out.", "The remaining notes are on the crystal's structure and ground state.", "The gap in r²SCAN is typically 20 to 30% too narrow, by our tests."], "caution": "Some of these results are doubtful; see the notes after them.", "values": {"host_band_gap_eV": 4.51, "stable_charges": [1, 0], "further_charges_may_be_stable": true, "transition_levels": [{"charges": "+1/0", "above_valence_band_eV": 4.47, "below_conduction_band_eV": 0.04, "kind": "shallow donor"}]}, "structure": {"cell": {"a": 5.265, "c": 14.102}, "sites": [["Mg", "6c", 0, 0, 0.1435], ["Sn", "6c", 0, 0, 0.3523], ["O", "18f", 0.0056, 0.3031, 0.2512]], "relaxed_in": "r²SCAN", "starting_structure": "a calculated one from the Materials Project"}, "ground_state": {"method": "r²SCAN", "program": "our DFT code", "energy_above_hull_meV_per_atom": 9, "magnetic_order": "none"}, "notes_on_the_results": {"notes": ["VASP then ran HSE06 on two of the defect's structures and on the perfect cell, with the atoms held. Those are the states that were stable in r²SCAN or might become so, and the hybrid hasn't tested any other charge. The valence-band top is the perfect cell's highest level, moved by r²SCAN's step from its k-point to the true top, and the gap of 4.5 eV is HSE06's by our DFT code. These values leave out spin–orbit coupling, which hardly changes the ground state's gap.", "As the Fermi level rises through the gap, the defect's charge goes from +1 to 0. (+1/0) is shallow: no deeper state of its electron was found, and a hydrogen-like model with a calculated band mass of 0.32 free-electron masses binds it by roughly 0.044 eV. No negative state was found to be stable in the gap.", "Counting from the valence-band top, the study from r²SCAN's energies, in the same gap, has (+1/0) shallow, about 0.044 eV from the conduction-band bottom by a hydrogen-like model.", "At a charge of +1, it has 6 O at 2.18 to 2.34 Å, where Mg had 6 O at 2.06 to 2.19 Å.", "In HSE06 some of the charge is in a band at a charge of 0, so that state is left out.", "The 4f electrons of Gd are held in the core, so any band edge, level or trapping that they would bring is left out. At a charge of −1 the extra electrons spread widely from each of the search's usual starting structures that settled in PBEsol, whose conduction band lies too low. So four distorted starting structures were relaxed again at a k-point where that band lies 0.68 eV higher. None gave a settled structure with those electrons localised in the gap. A DX centre isn't ruled out.", "These further numbers aren't settled. A state at a charge of 0 isn't counted, since some of the charge is in a band. If it is counted, then by HSE06's own states, at +1 and 0, (+1/0) lies 0.59 eV inside the conduction band. The energy of so spread an electron depends on the cell. At its one k-point, the perfect crystal's lowest empty level lies 0.85 eV above the conduction-band bottom, and the electron gains up to 0.14 eV by exchange with itself.", "A shallow level's depth isn't the hybrid's own, since the model takes its mass and permittivity from the study in r²SCAN. HSE06 often makes so wide a gap too narrow, by a few tenths of an eV or, in the widest, by over 2 eV, so levels may lie further from one edge or both than is given, and one just inside the true gap may be missed."]}, "run_times": {"this_property": ["Our DFT code, r²SCAN single point (10 atoms, 98 k-points): 7 s on 4 vCPUs (Intel Xeon Platinum 8259CL).", "Our DFT code, HSE06 single point with band energies (10 atoms, 4×4×4 k-mesh, bands at 2 k-points): 11 s on 16 vCPUs (AMD EPYC).", "Our DFT code, r²SCAN single point with band energies (10 atoms, 196 k-points, bands at 4 k-points): 7 s on 4 vCPUs (Intel Xeon Platinum 8488C).", "Our DFT code, r²SCAN DFPT Γ-point phonons, permittivity and Born charges with their ground state (10 atoms, 98 k-points, further k-points of its own for the field's response): 9 s on 16 vCPUs (AMD EPYC).", "pydefect, finite-size charge corrections, 16 runs: 2 to 3 s each on 4 vCPUs (AMD EPYC), summing to 40 s.", "Its runs, timed or not, include those on the perfect crystal, and the semilocal search for the defect's structures."]}}